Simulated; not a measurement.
{"formula": "V2WIr5", "space_group": "Pbam", "property": "Mössbauer parameters", "of": {"nucleus": "193Ir"}, "method": {"name": "r²SCAN", "program": "dft", "known_error": "These runs use's own PAW data, which differ from the ground state's."}, "notes": ["Spin–orbit coupling is left out, which can move the gradients at and beside W and Ir. In our tests it moved some heavy elements' by next to nothing, and Bi's in Bi₂Se₃ by over half.", "Where the asymmetry is near 1, the signs and Vzz's axis say little."], "structure": {"cell": {"a": 5.423, "b": 10.851, "c": 3.829}, "sites": [["V", "4g", 0.2378, 0.3716, 0], ["W", "2b", 0, 0, 0.5], ["Ir", "2d", 0, 0.5, 0.5], ["Ir", "4g", 0.2458, 0.1244, 0], ["Ir", "4h", 0.0069, 0.7507, 0.5]], "relaxed_in": "r²SCAN", "starting_structure": "a calculated one from the Alexandria database"}, "values": {"sites": {"Ir1": {"isomer_shift_mm_per_s": 0.93, "quadrupole_splitting_mm_per_s": 1.31, "Vzz_1e21_V_per_m2": 8.23, "asymmetry": 0.45, "Vzz_axis": "at 51° to its shortest bond (to V)"}, "Ir2": {"isomer_shift_mm_per_s": 0.88, "quadrupole_splitting_mm_per_s": 0.63, "Vzz_1e21_V_per_m2": 3.65, "asymmetry": 0.86, "Vzz_axis": "at 41° to its shortest bond (to V)"}, "Ir3": {"isomer_shift_mm_per_s": 0.8, "quadrupole_splitting_mm_per_s": -0.76, "Vzz_1e21_V_per_m2": -4.55, "asymmetry": 0.7, "Vzz_axis": "at 71° to its shortest bond (to V)"}}, "mean_isomer_shift_mm_per_s": 0.86}, "ground_state": {"method": "r²SCAN", "program": "dft", "energy_above_hull_meV_per_atom": 61, "magnetic_order": "none"}, "notes_on_the_results": {"notes": ["The parameters are for atoms at rest. Velocities are for the γ ray of 73 keV. The splitting has the sign of eQVzz, for the ground level's tabulated quadrupole moment Q of +751 mb (Stone, IAEA, INDC(NDS)-0833, 2021). A site's number counts its element's sites in the structure's order.", "By Löwdin's projections in the DFT code, Ir1's d orbitals hold 7.90 electrons, and dxy + dx²−y² − (dxz + dyz)/2 − dz² is +0.03, with z along the axis of Vzz; Ir2's d orbitals hold 7.90 electrons, and dxy + dx²−y² − (dxz + dyz)/2 − dz² is 0.00, with z along the axis of Vzz; Ir3's d orbitals hold 7.89 electrons, and dxy + dx²−y² − (dxz + dyz)/2 − dz² is 0.00, with z along the axis of Vzz. These counts move charge from anions to cations, so they compare only between sites with like neighbours, and to about 0.03 electron. A positive imbalance makes Vzz more positive, but uneven p orbitals, which aren't counted, often outweigh it.", "The isomer shift is against Ir metal, from the density at the nucleus by a straight line that is fitted to the measured shifts of 7 sites. So few sites make the known error itself unsure, and five of them are complex ions, which we calculated in salts of our own choice."]}, "run_times": {"this_property": ["r²SCAN single point with electric field gradients (16 atoms, 840 k-points): 2.0 min on 4 vCPUs (Intel Xeon).", "r²SCAN single point with electric field gradients on a coarser k-mesh as a check (16 atoms, 420 k-points): 2.5 min on 4 vCPUs (Intel Xeon).", "r²SCAN single point (16 atoms, 420 k-points): 28 s on 16 vCPUs (Intel Xeon).", "Together these used 26 vCPU-minutes."]}}